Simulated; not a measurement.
{"formula": "PuOCl4", "space_group": "I4/m", "property": "magnetic ground state among collinear orders", "method": {"name": "r²SCAN+rVV10", "program": "dft", "known_error": "On compounds of Ce, Yb and the actinides in our tests, it told rightly whether a magnet has a net moment or is an antiferromagnet in 29 of 41, and gave moments to 30 of 43 that have no magnetic order."}, "notes": ["The moments are spins alone, and a site's is that within a sphere whose radius is about 0.4 of its atom's shortest bond.", "A partly filled 5f shell has several states in r²SCAN, and a calculation can end in one that is up to 0.1 eV per atom above the lowest, with another gap and another ranking of the magnetic orders.", "The moments on plutonium are the spins alone, without the orbital moment, which opposes the spin and is usually as large or larger. The real moments on plutonium, and their order, may be quite different, or they may vanish.", "r²SCAN puts the filled 5f levels of plutonium too high and the empty ones too low, so the real gap may be much wider than r²SCAN's, as it was by 1.5 to 2 eV in our tests of three dioxides."], "caution": "Some of these results are doubtful; see the notes after them.", "structure": {"cell": {"a": 8.71, "c": 4.036}, "sites": [["Pu", "2a", 0, 0, 0], ["O", "2b", 0, 0, 0.5], ["Cl", "8h", 0.0731, 0.2729, 0]], "relaxed_in": "r²SCAN+rVV10", "starting_structure": "a calculated one from the Alexandria database"}, "values": {"magnetic_order": "antiferromagnetic", "kind_of_order_is_decided_in_this_method": true, "net_moment_μB_per_formula_unit": 0.0, "site_moments_μB": {"Pu": [2.29, -2.29], "Cl": [0.11, -0.11]}}, "ground_state": {"method": "r²SCAN+rVV10", "program": "dft", "energy_above_hull_meV_per_atom": 191}, "notes_on_the_results": {"notes": ["By their coarse meshes of k-points, the list's energies can be several meV off.", "Spins are opposed in all of the Pu–Pu pairs at 4.04 Å. The spins form alternating (101) layers, 3.7 Å apart. The pairs that O bridges at over 140° are Pu–O–Pu at 4.04 Å (180°), all opposed.", "This is the lowest state found from nine collinear starts. The list's distances and energies, per Pu, are from rougher runs with fewer k-points, on the structure relaxed from parallel spins. With the two compared states relaxed and with the full k-points, this state lies 11.9 meV per Pu below parallel spins. The list leaves out the state without moments, which lies at +752. In the list, the states at 0, +0.2 and +1.4 are metals.", "In its magnetic order, a distortion strains the crystal by up to 0.6% and shifts atoms by up to 0.02 Å, which is averaged out in the structure that is given.", "Its bands and formation energy have no values with spin–orbit coupling, since the further runs for that didn't find the crystal's gap again, even without the coupling.", "The sizes of their spin moments in μB with the coupling, and in brackets without it, are: Pu 2.05 (2.31)."]}}